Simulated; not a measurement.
{"formula": "Rb2TcCl6", "space_group": "I4/mmm", "property": "band gap", "method": {"name": "HSE06, without phonons or spin–orbit coupling", "program": "dft", "known_error": "In our one test on a magnet of a 4d or 5d metal HSE06's gap was about 2 eV wider than the measured one, and in 44 magnetic insulators of 3d metals it missed by 0.7 eV on average."}, "notes": ["Whether the gap is direct is judged in the zone of the magnetic cell, which is twice as large as the crystal's primitive cell and folds its bands.", "Excitations within a partly filled d shell can absorb light far below this gap.", "The remaining notes are on the crystal's structure and ground state.", "r²SCAN+rVV10 can choose the wrong magnetic order, or give one to a crystal that really has none."], "values": {"band_gap_eV": 3.13, "gap_type": "indirect", "least_direct_gap_eV": 3.3}, "structure": {"cell": {"a": 6.977, "c": 9.846}, "sites": [["Rb", "4d", 0, 0.5, 0.25], ["Tc", "2a", 0, 0, 0], ["Cl", "4e", 0, 0, 0.2398], ["Cl", "8h", 0.2393, 0.2393, 0]], "relaxed_in": "r²SCAN+rVV10", "starting_structure": "a calculated one from the Open Quantum Materials Database"}, "ground_state": {"method": "r²SCAN+rVV10", "program": "dft", "energy_above_hull_meV_per_atom": 0, "band_gap_eV": 1.94, "magnetic_order": "antiferromagnetic"}, "notes_on_the_results": {"notes": ["The remaining notes are on the crystal's structure and ground state.", "The crystal's structure is within 0.1 Å of space group Fm-3m.", "The crystal's relaxation began in space group I4/m with 9 atoms in the primitive cell, and ended within 0.03 Å of the higher symmetry of space group I4/mmm."]}, "run_times": {"this_property": ["HSE06 single point with band energies (18 atoms, 3×3×3 k-mesh, bands at 7 k-points, spin-polarised): 47 s on 16 vCPUs (Intel Xeon)."]}}